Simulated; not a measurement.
{"defect": "a vacancy of Si", "place": "6.6 Å into the Si₀.₂₅Ge₀.₇₅ from interface 1, relaxed Si₀.₂₅Ge₀.₇₅(001) under SiO₂", "stack": "SiO₂ on relaxed Si₀.₂₅Ge₀.₇₅(001)", "series": ["the Si vacancy in a stack of SiO₂ on relaxed Si₀.₂₅Ge₀.₇₅(001), by its depth at interface 1, relaxed Si₀.₂₅Ge₀.₇₅(001) under SiO₂"], "model": "The clean cell has 212 atoms and is 11.2 × 11.2 Å in the plane. It repeats 18 Å of Si₀.₂₅Ge₀.₇₅ and 12 Å of amorphous SiO₂, with no vacuum. In the plane the Si₀.₂₅Ge₀.₇₅ has r²SCAN's lattice constant (a = 5.611 Å). The alloy is ordered, but its atoms that bond to the film's anions are all Si, and those that bear H are Ge. Its band edges are those of a 16-atom cell of another order, which in r²SCAN lay within 0.06 eV (about 10% of the gap) of the mean of six random 64-atom ones. The film is one small, fully bonded network of about 2.2 g/cm³, which stands in for the glass. The channel's atoms with one, two and three bonds to O number 5, 2 and 1 at interface 1, and 4, 3 and 2 at interface 2. The cell has the bonds of a model of SiO₂ on relaxed Si₀.₅Ge₀.₅(001). That is one of 48 networks that were annealed by switching bonds under a model of springs, with four H atoms on chosen sorts of site. The learned potential PET-MAD relaxed the lowest, and r²SCAN chose among eight for a low energy, a clean gap, a small field in the channel and a usual density. The cell was aged until 47 anneals and pushes with PET-MAD proposed nothing that r²SCAN put 0.01 eV lower. r²SCAN then relaxed its atoms and its period. A real interface has many local structures, and this is only one. The alloy's order has two planes of pure Ge and two of half Ge in turn, which a trend with depth will follow.", "method": "Plane-wave PAW DFT in our DFT code, with waves that fade out about a cutoff of 510 eV and end at 561, the one k-point (¼, ¼, ¼) and 0.01 eV of Gaussian smearing. The meta-GGA r²SCAN and the screened hybrid HSE06 each relaxed all the atoms, at a fixed lattice. The learned potential PET-MAD, which knows no charge, relaxed 62 starts near this site and proposed 19 forms. Rough neutral single points, and then the relaxed states' orbitals, suggested which charges could be stable with the Fermi level between about -0.2 and 1.1 eV on HSE06's scale below. No charge past ±4 was tried, nor past ±2 in a cell that differs from the clean one only by an O atom or an added H. r²SCAN relaxed the likeliest forms, and some that were built by rule, with the charge +2, +1, 0, −1, −2, −3 or −4. In each charge that it held, it also relaxed any new form among the lowest two that another learned potential found from those forms and 32 or more distortions. That search had two rounds, whose starts and forms are counted together, repeats included. The second had more and other distortions, and handed up to twice as many forms to r²SCAN. In the end each charge's Gaussian was moved across the layers from the defect's centre, by its fitted dipole over that charge and by 4 Å at most. The dipole was fitted again there, and that correction is the one used unless it gave a lower energy. The forms were then ranked again. HSE06 relaxed the lowest of them and further starts, with the charge +2, +1, 0, −1, −2, −3 or −4. Each charge's lowest state was then solved again, in every functional, with a free spin and a search for lower electronic states. A charge counts only if it stays at the defect. Its periodic images are removed by this study's own solution of Komsa and Pasquarello's model, with a Gaussian charge and a fitted dipole between layers of calculated permittivity, lined up at the far atoms. As a check, HSE06 relaxed each state again in a cell of twice the area, without that search. A layer's band edges are calculated apart, in the same functional on a k-mesh, and lined up by the potential at its inner atoms. They are the bulk material's, and lack a thin layer's confinement, though a monolayer's are those of the lone sheet. A crystal's have r²SCAN's shift from spin–orbit coupling, which nothing else has, and a glass's lie in the tails of its bands. No energy has vibrations or temperature.", "known_errors": "Against 10 measured levels of dangling bonds at Si and SiC under SiO₂, HSE06 was 0.58 eV off on average (28% of the gap). That failed our check, as it did no better between like cases than predicting no change. On Si its +1/0 levels were on average 0.31 eV too low (28%), and its 0/−1 levels 0.13 eV too high (12%). On SiC those of a C adatom over a second-layer C, which may not be the measured centre, were 2.01 eV too high (62%). Against 46 measured levels of main-group defects in bulk crystals, placed in the middle of such stacks' channels, HSE06 gave a value for 43, and was 0.13 eV off on average (7% of the gap). That missed our marks, but beat predicting no change between like cases. Against 24 measured levels of transition metals placed likewise, HSE06 was 0.18 eV off on average (13% of the gap). That passed our check. Against 9 measured levels in insulators, which are less surely assigned, HSE06 gave a value for 7, and was 0.54 eV off on average (8% of the insulator's calculated gap), mostly too low. That missed our marks, but beat predicting no change between like cases. Against 36 measured valence offsets at insulators, HSE06 was 0.73 eV off on average (36% of their size), mostly too low. That missed our marks, but beat predicting no change between like cases. HSE06's isotropic hyperfine couplings were a median of 22% from 9 measured ones. That missed our marks, but beat predicting no change between like cases. This stack's HSE06 barrier for electrons from Si₀.₂₅Ge₀.₇₅ into amorphous SiO₂, as a mean over its interfaces, is 0.81 eV (26%) under one laboratory's measurement. A 4×4 k-mesh moved r²SCAN's formation energies of seven defects by up to 0.03 eV (about 1%) in a stack on Si that is 12 Å wide, and a Si vacancy's by 0.18 eV (about 5%) in one of 11 Å. The search for forms had one round unless the method says two, and it can miss a lower one, above all in a glass. After one round, a harder search put some charge over 0.1 eV lower in r²SCAN in 18 of 70 random defects, by 0.55 eV on average (19% of those formation energies) and up to 1.3. After two, a third round did so in 8 of 50 others, by 0.47 eV on average (23% of those formation energies) and up to 1.0. A state with fewer than two unpaired electrons had our DFT code's light search for lower electronic states, and its standard one lowered none of 180 such states. In 139 defects, VASP's r²SCAN levels on the same structures differed by 0.02 eV on average (0.8% of the first layer's HSE06 gap).", "notes": ["In HSE06's charge −4 every held start rebonded, so that the defect left the site at which it was made, or spread into the glass. A level to a charge that stayed includes that rearrangement, which needn't be undone when the carrier returns.", "In r²SCAN charge +2 lies 0.11 eV lower, by its relaxation alone, once the defect has moved to a site nearby, which isn't counted here.", "In r²SCAN charge −3 lies 0.23 eV lower, by its relaxation alone, once the defect has moved to a site nearby, which isn't counted here.", "A cell of twice the area moves HSE06's energy of charge −2 by +0.16 eV and −3 by +0.15 eV, so the values aren't converged to better than that.", "At a level outside the gap of Si₀.₂₅Ge₀.₇₅, one of the two charges would in time give its carrier to those bands. It stays at the defect here, since this thin cell's gap is wider or its own atoms hold it."], "conventions": "Edges, levels and orbitals count from each functional's own valence edge of Si₀.₂₅Ge₀.₇₅, where that layer comes nearest to the defect. A formation energy has the Fermi level there, and exchanges atoms with Si. A solid element has its r²SCAN structure, a dense k-mesh, and no spin unless it's Cr, Mn, Fe, Co or Ni. Atoms keep their numbers in the clean stack. The near atoms' places count from the defect's centre, with z across the layers. Each is at its periodic image nearest that, so a bond may cross the cell's edge. An IAO charge is an atom's charge in our DFT code's intrinsic atomic orbitals. A distortion includes any shift of whole layers against each other, which so small a cell can exaggerate.", "the_site_in_the_clean_stack_in_HSE06": {"atoms": [{"atom": "Si66", "bonds_angstrom": ["Si 2.370", "Ge 2.396", "Ge 2.409", "Ge 2.409"], "bond_angles_degrees": [107.5, 107.9, 109.6, 109.6, 110.9, 111.4], "iao_charge": 0.06}], "distances_between_its_neighbours_angstrom": [3.87, 3.88, 3.9, 3.91, 3.94, 3.97]}, "band_edges_eV": {"HSE06": {"Si₀.₂₅Ge₀.₇₅": {"valence": 0.0, "conduction": 0.83}, "amorphous SiO₂": {"valence": -4.37, "conduction": 3.11}}, "HISS": {"Si₀.₂₅Ge₀.₇₅": {"valence": 0.0, "conduction": 1.11}, "amorphous SiO₂": {"valence": -4.93, "conduction": 3.61}}, "TASK": {"Si₀.₂₅Ge₀.₇₅": {"valence": 0.0, "conduction": 0.82}, "amorphous SiO₂": {"valence": -4.11, "conduction": 4.39}}, "r²SCAN": {"Si₀.₂₅Ge₀.₇₅": {"valence": 0.0, "conduction": 0.48}, "amorphous SiO₂": {"valence": -3.73, "conduction": 2.63}}, "G₀W₀ from HSE06, in the bulk crystal, on HSE06's scale, with no like correction to the defect's levels": {"known_error": "G₀W₀'s edges aren't shown to be better than the hybrids'. It has no vertex terms or vibrations, its gap of Si is 1.41 eV, or 26% over the 1.12 measured at room temperature, and a start from r²SCAN made seven crystals' gaps 6 to 15% narrower.", "Si₀.₂₅Ge₀.₇₅": {"valence": -0.53, "conduction": 0.48}}}, "lowest held charges as the Fermi level rises through the gap of Si₀.₂₅Ge₀.₇₅": {"HSE06": ["0", "−1", "−2"], "HISS": ["+1", "0", "−1", "−2", "−3"], "TASK": ["0", "−1", "−2", "−3"], "r²SCAN": ["−1", "−2"]}, "charge_transition_levels": [{"charges": "+1/0", "eV": {"HSE06": -0.19, "HISS": 0.11, "TASK": -0.36, "r²SCAN": -0.32}, "against Si₀.₂₅Ge₀.₇₅": {"under the valence edge": ["HSE06", "TASK", "r²SCAN"], "in the gap": ["HISS"]}, "in_HSE06": {"both_charges_can_be_the_lowest": true, "from the edges of Si₀.₂₅Ge₀.₇₅, eV": {"over_valence": -0.19, "under_conduction": 1.02}, "from the edges of amorphous SiO₂, eV": {"over_valence": 4.18, "under_conduction": 3.29}, "at the fixed atoms of charge +1": {"vertical_level_eV": -0.02, "relaxation_energy_eV": 0.17}, "eV in a cell of twice the area": -0.28}}, {"charges": "0/−1", "eV": {"HSE06": 0.17, "HISS": 0.32, "TASK": 0.1, "r²SCAN": -0.03}, "against Si₀.₂₅Ge₀.₇₅": {"in the gap": ["HSE06", "HISS", "TASK"], "under the valence edge": ["r²SCAN"]}, "in_HSE06": {"both_charges_can_be_the_lowest": true, "from the edges of Si₀.₂₅Ge₀.₇₅, eV": {"over_valence": 0.17, "under_conduction": 0.66}, "from the edges of amorphous SiO₂, eV": {"over_valence": 4.53, "under_conduction": 2.94}, "at the fixed atoms of charge 0": {"vertical_level_eV": 0.36, "relaxation_energy_eV": 0.19}, "at the fixed atoms of charge −1": {"vertical_level_eV": -0.04, "relaxation_energy_eV": 0.21}, "eV in a cell of twice the area": 0.22}}, {"charges": "−1/−2", "eV": {"HSE06": 0.42, "HISS": 0.77, "TASK": 0.47, "r²SCAN": 0.26}, "against Si₀.₂₅Ge₀.₇₅": {"in the gap": ["HSE06", "HISS", "TASK", "r²SCAN"]}, "in_HSE06": {"both_charges_can_be_the_lowest": true, "from the edges of Si₀.₂₅Ge₀.₇₅, eV": {"over_valence": 0.42, "under_conduction": 0.41}, "from the edges of amorphous SiO₂, eV": {"over_valence": 4.78, "under_conduction": 2.69}, "at the fixed atoms of charge −1": {"vertical_level_eV": 0.66, "relaxation_energy_eV": 0.24}, "at the fixed atoms of charge −2": {"vertical_level_eV": 0.27, "relaxation_energy_eV": 0.14}, "eV in a cell of twice the area": 0.52}}, {"charges": "−2/−3", "eV": {"HSE06": 0.85, "HISS": 1.07, "TASK": 0.82, "r²SCAN": 0.63}, "against Si₀.₂₅Ge₀.₇₅": {"over the conduction edge": ["HSE06", "r²SCAN"], "in the gap": ["HISS", "TASK"]}, "in_HSE06": {"both_charges_can_be_the_lowest": true, "mass_weighted_distortion_angstrom_root_u": 3.1, "from the edges of Si₀.₂₅Ge₀.₇₅, eV": {"over_valence": 0.85, "under_conduction": -0.02}, "from the edges of amorphous SiO₂, eV": {"over_valence": 5.22, "under_conduction": 2.25}, "at the fixed atoms of charge −2": {"vertical_level_eV": 1.03, "relaxation_energy_eV": 0.17}, "at the fixed atoms of charge −3": {"vertical_level_eV": 0.74, "relaxation_energy_eV": 0.11}, "eV in a cell of twice the area": 0.85}}, {"charges": "−3/−4", "eV": {"HSE06": 0.92, "HISS": 1.18, "TASK": 0.86}, "against Si₀.₂₅Ge₀.₇₅": {"over the conduction edge": ["HSE06", "HISS", "TASK"]}, "in_HSE06": {"both_charges_can_be_the_lowest": true, "note": "The two charges differ in their bonds, so the distortion and any relaxation energy include that rebonding, which may have a barrier.", "from the edges of Si₀.₂₅Ge₀.₇₅, eV": {"over_valence": 0.92, "under_conduction": -0.09}, "from the edges of amorphous SiO₂, eV": {"over_valence": 5.28, "under_conduction": 2.19}, "at the fixed atoms of charge −3": {"vertical_level_eV": 1.33}, "at the fixed atoms of charge −4": {"vertical_level_eV": 1.03}, "eV in a cell of twice the area": 0.84}}], "U = E(q+1) + E(q−1) − 2E(q), in eV, by q": {"+1": {"r²SCAN": 0.29}, "0": {"HSE06": 0.36, "HISS": 0.22, "TASK": 0.45, "r²SCAN": 0.29}, "−1": {"HSE06": 0.25, "HISS": 0.44, "TASK": 0.37, "r²SCAN": 0.28}, "−2": {"HSE06": 0.44, "HISS": 0.3, "TASK": 0.35, "r²SCAN": 0.38}}, "charge_states": [{"charge": "+1", "formation_energy_eV": {"HSE06": 3.69, "HISS": 4.01, "r²SCAN": 3.65}, "in_HSE06": {"net_spin_moment_mu_B": 1, "atoms": [{"atom": "Si58", "bonds_angstrom": {"Ge65": 2.374, "Ge49": 2.388, "Ge50": 2.395}, "bond_angles_degrees": [109.3, 109.7, 109.7], "iao_charge": 0.02, "iao_charge_in_the_clean_stack": 0.06}, {"atom": "Ge77", "bonds_angstrom": {"Ge85": 2.51, "Ge82": 2.527, "Ge69": 2.53}, "bond_angles_degrees": [97.2, 98.1, 107.6], "iao_charge": -0.02, "iao_charge_in_the_clean_stack": -0.03}, {"atom": "Ge76", "bonds_angstrom": {"Ge84": 2.424, "Ge67": 2.449, "Ge81": 2.449}, "bond_angles_degrees": [112.3, 112.6, 115.8], "iao_charge": 0.13, "iao_charge_in_the_clean_stack": -0.02}, {"atom": "Ge63", "bonds_angstrom": {"Ge71": 2.463, "Ge53": 2.494, "Ge52": 2.564}, "bond_angles_degrees": [100.1, 101.6, 106.4], "iao_charge": -0.01, "iao_charge_in_the_clean_stack": -0.02}], "distances_across_the_defect_angstrom": {"Ge77–Ge63": 3.05, "Si58–Ge63": 3.77, "Si58–Ge77": 3.77, "Ge77–Ge76": 3.83, "Ge76–Ge63": 3.95, "Si58–Ge76": 4.16}, "largest_move_of_a_host_atom_angstrom": {"within 5 Å": 0.43, "beyond": 0.25}, "hirshfeld_spins": {"Si58": 0.43, "Ge63": 0.07}, "hyperfine_couplings_MHz": [{"atom": "Si58", "isotope": "Si-29", "isotropic": -295.5, "principal_values": [-401.3, -243.0, -242.2]}, {"atom": "Ge63", "isotope": "Ge-73", "isotropic": -56.7, "principal_values": [-62.1, -54.7, -53.3]}, {"atom": "Ge57", "isotope": "Ge-73", "isotropic": -22.2, "principal_values": [-26.4, -20.4, -19.8]}, {"atom": "Ge41", "isotope": "Ge-73", "isotropic": -13.3, "principal_values": [-17.4, -11.4, -11.0]}], "localised_orbitals": [{"eV": -0.01, "spin": "down", "filling": 0.0, "share_on_the_near_atoms": 0.6, "largest_shares": {"Ge76": 0.18, "Ge63": 0.12, "Si58": 0.06, "Ge53": 0.04}}, {"eV": 0.06, "spin": "up", "filling": 0.0, "share_on_the_near_atoms": 0.6, "largest_shares": {"Ge76": 0.18, "Ge63": 0.12, "Ge77": 0.06, "Ge52": 0.04}}, {"eV": 0.27, "spin": "up", "filling": 0.0, "share_on_the_near_atoms": 0.63, "largest_shares": {"Ge76": 0.2, "Ge77": 0.14, "Ge63": 0.06, "Ge69": 0.05}}], "included_correction_for_periodic_images_eV": 0.02, "near_atoms_angstrom": {"Ge77": [1.39, -0.98, 1.11], "Ge63": [1.38, 1.12, -1.1], "Si58": [-1.4, -1.41, -1.39], "Ge76": [-1.49, 1.5, 1.58], "Ge82": [0.12, -2.56, 2.62], "Ge52": [0.02, 2.65, -2.64], "Ge65": [-2.77, -2.77, 0.0], "Ge49": [-2.78, -0.03, -2.77], "Ge69": [2.84, -2.72, -0.02], "Ge67": [-2.77, 2.79, -0.06], "Ge50": [-0.02, -2.8, -2.76], "Ge53": [2.82, -0.09, -2.74], "Ge71": [2.82, 2.78, 0.0], "Ge85": [2.78, 0.15, 2.87], "Ge81": [-2.8, -0.04, 2.97], "Ge84": [-0.01, 2.89, 2.9], "Ge74": [-1.29, -4.16, 1.35]}}, "change of HSE06's formation energy in a cell of twice the area, eV": 0.1}, {"charge": "0", "formation_energy_eV": {"HSE06": 3.5, "HISS": 4.11, "r²SCAN": 3.34}, "in_HSE06": {"net_spin_moment_mu_B": 0, "atoms": [{"atom": "Si58", "bonds_angstrom": {"Ge65": 2.383, "Ge49": 2.407, "Ge50": 2.502}, "bond_angles_degrees": [101.1, 101.2, 107.3], "iao_charge": 0.0, "iao_charge_in_the_clean_stack": 0.06}, {"atom": "Ge77", "bonds_angstrom": {"Ge85": 2.495, "Ge69": 2.51, "Ge82": 2.54}, "bond_angles_degrees": [97.2, 98.6, 108.7], "iao_charge": 0.02, "iao_charge_in_the_clean_stack": -0.03}, {"atom": "Ge76", "bonds_angstrom": {"Ge81": 2.476, "Ge67": 2.485, "Ge84": 2.553}, "bond_angles_degrees": [99.3, 100.1, 110.8], "iao_charge": 0.02, "iao_charge_in_the_clean_stack": -0.02}, {"atom": "Ge63", "bonds_angstrom": {"Ge71": 2.452, "Ge53": 2.481, "Ge52": 2.589}, "bond_angles_degrees": [98.2, 100.2, 105.8], "iao_charge": -0.05, "iao_charge_in_the_clean_stack": -0.02}], "distances_across_the_defect_angstrom": {"Ge77–Ge63": 2.99, "Si58–Ge76": 3.23, "Ge77–Ge76": 3.54, "Si58–Ge77": 3.61, "Si58–Ge63": 3.62, "Ge76–Ge63": 3.64}, "largest_move_of_a_host_atom_angstrom": {"within 5 Å": 0.46, "beyond": 0.24}, "localised_orbitals": [{"eV": 0.36, "spin": "both", "filling": 0.0, "share_on_the_near_atoms": 0.6, "largest_shares": {"Ge76": 0.14, "Si58": 0.14, "Ge63": 0.05, "Ge50": 0.04}}, {"eV": 0.47, "spin": "both", "filling": 0.0, "share_on_the_near_atoms": 0.6, "largest_shares": {"Ge77": 0.16, "Ge63": 0.1, "Ge76": 0.07, "Ge52": 0.06}}], "included_correction_for_periodic_images_eV": 0.0, "near_atoms_angstrom": {"Ge77": [1.45, -0.98, 1.11], "Ge63": [1.44, 1.09, -1.05], "Si58": [-1.4, -1.15, -1.1], "Ge76": [-1.41, 1.1, 1.22], "Ge82": [0.14, -2.56, 2.6], "Ge50": [-0.04, -2.62, -2.59], "Ge52": [0.05, 2.64, -2.59], "Ge84": [-0.09, 2.7, 2.71], "Ge49": [-2.79, -0.01, -2.71], "Ge67": [-2.76, 2.75, -0.04], "Ge65": [-2.78, -2.75, 0.01], "Ge69": [2.88, -2.72, -0.02], "Ge53": [2.87, -0.04, -2.73], "Ge71": [2.85, 2.81, -0.01], "Ge85": [2.81, 0.15, 2.87], "Ge81": [-2.78, -0.05, 2.93], "Ge74": [-1.3, -4.16, 1.34]}}, "change of HSE06's formation energy in a cell of twice the area, eV": 0.01, "higher_forms_without_the_electronic_search": {"HSE06": [{"eV_higher": 0.05, "net_spin_moment_mu_B": 2}], "r²SCAN": [{"eV_higher": 0.02, "net_spin_moment_mu_B": 2}, {"eV_higher": 0.24, "net_spin_moment_mu_B": 0, "broken_bonds_angstrom": {"Ge49–Si58": 2.77, "Ge50–Si58": 2.8}}, {"eV_higher": 0.99, "net_spin_moment_mu_B": 0, "new_bonds_angstrom": {"Si58–Ge82": 2.62, "Ge69–Ge82": 2.58, "Ge77–Si90": 2.46, "Ge77–Ge93": 2.57}, "broken_bonds_angstrom": {"Ge69–Ge77": 3.75, "Ge82–Si90": 3.93, "Ge82–Ge93": 4.01}}]}}, {"charge": "−1", "formation_energy_eV": {"HSE06": 3.67, "HISS": 4.44, "r²SCAN": 3.31}, "in_HSE06": {"net_spin_moment_mu_B": 1, "atoms": [{"atom": "Si58", "bonds_angstrom": {"Ge49": 2.399, "Ge50": 2.402, "Ge65": 2.406}, "bond_angles_degrees": [107.6, 108.0, 108.7], "iao_charge": 0.04, "iao_charge_in_the_clean_stack": 0.06}, {"atom": "Ge77", "bonds_angstrom": {"Ge82": 2.457, "Ge85": 2.506, "Ge69": 2.631}, "bond_angles_degrees": [97.4, 101.7, 102.2], "iao_charge": 0.02, "iao_charge_in_the_clean_stack": -0.03}, {"atom": "Ge76", "bonds_angstrom": {"Ge84": 2.475, "Ge81": 2.484, "Ge67": 2.611}, "bond_angles_degrees": [97.1, 103.3, 103.7], "iao_charge": -0.01, "iao_charge_in_the_clean_stack": -0.02}, {"atom": "Ge63", "bonds_angstrom": {"Ge53": 2.495, "Ge52": 2.51, "Ge71": 2.516}, "bond_angles_degrees": [95.3, 97.8, 100.4], "iao_charge": -0.19, "iao_charge_in_the_clean_stack": -0.02}], "distances_across_the_defect_angstrom": {"Ge77–Ge76": 3.06, "Ge77–Ge63": 3.26, "Si58–Ge63": 3.47, "Ge76–Ge63": 3.5, "Si58–Ge77": 3.66, "Si58–Ge76": 3.67}, "largest_move_of_a_host_atom_angstrom": {"within 5 Å": 0.45, "beyond": 0.09}, "hirshfeld_spins": {"Si58": 0.42}, "hyperfine_couplings_MHz": [{"atom": "Si58", "isotope": "Si-29", "isotropic": -395.6, "principal_values": [-497.3, -344.8, -344.6]}, {"atom": "Ge57", "isotope": "Ge-73", "isotropic": -26.2, "principal_values": [-30.1, -24.5, -24.0]}, {"atom": "Ge63", "isotope": "Ge-73", "isotropic": -27.0, "principal_values": [-28.4, -27.6, -24.9]}, {"atom": "Ge42", "isotope": "Ge-73", "isotropic": -17.1, "principal_values": [-21.5, -15.2, -14.8]}], "localised_orbitals": [{"eV": -0.18, "spin": "up", "filling": 1.0, "share_on_the_near_atoms": 0.49, "largest_shares": {"Si58": 0.2, "Ge63": 0.06, "Ge71": 0.05, "Ge57": 0.04}}, {"eV": -0.03, "spin": "up", "filling": 1.0, "share_on_the_near_atoms": 0.52, "largest_shares": {"Ge63": 0.16, "Ge76": 0.06, "Ge52": 0.05, "Ge53": 0.05}}, {"eV": -0.02, "spin": "down", "filling": 1.0, "share_on_the_near_atoms": 0.53, "largest_shares": {"Ge63": 0.18, "Ge76": 0.06, "Ge53": 0.06, "Ge52": 0.05}}, {"eV": 0.7, "spin": "down", "filling": 0.0, "share_on_the_near_atoms": 0.6, "largest_shares": {"Si58": 0.29, "Ge77": 0.05}}, {"eV": 0.76, "spin": "up", "filling": 0.0, "share_on_the_near_atoms": 0.63, "largest_shares": {"Ge77": 0.17, "Ge76": 0.15, "Ge69": 0.08, "Ge67": 0.07}}, {"eV": 0.79, "spin": "down", "filling": 0.0, "share_on_the_near_atoms": 0.62, "largest_shares": {"Ge76": 0.15, "Ge77": 0.14, "Ge69": 0.07, "Ge67": 0.05}}], "included_correction_for_periodic_images_eV": 0.04, "near_atoms_angstrom": {"Ge63": [1.17, 1.08, -1.19], "Ge77": [1.13, -1.0, 1.33], "Ge76": [-1.14, 1.05, 1.44], "Si58": [-1.33, -1.32, -1.36], "Ge67": [-2.62, 2.65, 0.0], "Ge69": [2.73, -2.62, 0.01], "Ge65": [-2.73, -2.72, 0.0], "Ge71": [2.73, 2.73, -0.1], "Ge82": [0.09, -2.68, 2.78], "Ge52": [0.1, 2.76, -2.72], "Ge50": [-0.01, -2.76, -2.76], "Ge49": [-2.76, 0.0, -2.77], "Ge53": [2.82, 0.04, -2.75], "Ge85": [2.73, 0.13, 2.89], "Ge84": [-0.08, 2.78, 2.85], "Ge81": [-2.76, -0.03, 2.98], "Ge74": [-1.31, -4.18, 1.37]}}, "change of HSE06's formation energy in a cell of twice the area, eV": 0.06, "higher_forms_without_the_electronic_search": {"r²SCAN": [{"eV_higher": 1.01, "net_spin_moment_mu_B": 1, "new_bonds_angstrom": {"Si58–Ge82": 2.59, "Ge69–Ge82": 2.57, "Ge77–Si90": 2.47, "Ge77–Ge93": 2.58}, "broken_bonds_angstrom": {"Ge69–Ge77": 3.79, "Ge82–Si90": 3.97, "Ge82–Ge93": 3.99}}]}}, {"charge": "−2", "formation_energy_eV": {"HSE06": 4.08, "HISS": 5.2, "r²SCAN": 3.56}, "in_HSE06": {"net_spin_moment_mu_B": 0, "atoms": [{"atom": "Si58", "bonds_angstrom": {"Ge49": 2.423, "Ge50": 2.433, "Ge65": 2.434}, "bond_angles_degrees": [98.9, 99.5, 101.1], "iao_charge": -0.13, "iao_charge_in_the_clean_stack": 0.06}, {"atom": "Ge77", "bonds_angstrom": {"Ge82": 2.475, "Ge85": 2.502, "Ge69": 2.658}, "bond_angles_degrees": [95.0, 101.1, 101.2], "iao_charge": 0.03, "iao_charge_in_the_clean_stack": -0.03}, {"atom": "Ge76", "bonds_angstrom": {"Ge84": 2.476, "Ge81": 2.488, "Ge67": 2.621}, "bond_angles_degrees": [97.0, 102.6, 103.0], "iao_charge": 0.01, "iao_charge_in_the_clean_stack": -0.02}, {"atom": "Ge63", "bonds_angstrom": {"Ge53": 2.506, "Ge52": 2.527, "Ge71": 2.531}, "bond_angles_degrees": [94.4, 97.1, 99.4], "iao_charge": -0.15, "iao_charge_in_the_clean_stack": -0.02}], "distances_across_the_defect_angstrom": {"Ge77–Ge76": 2.98, "Ge77–Ge63": 3.15, "Si58–Ge63": 3.18, "Si58–Ge77": 3.42, "Si58–Ge76": 3.43, "Ge76–Ge63": 3.43}, "largest_move_of_a_host_atom_angstrom": {"within 5 Å": 0.51, "beyond": 0.1}, "localised_orbitals": [{"eV": 0.19, "spin": "both", "filling": 1.0, "share_on_the_near_atoms": 0.52, "largest_shares": {"Ge63": 0.14, "Ge76": 0.06, "Ge53": 0.05, "Ge52": 0.05}}, {"eV": 0.29, "spin": "both", "filling": 1.0, "share_on_the_near_atoms": 0.54, "largest_shares": {"Si58": 0.21, "Ge63": 0.06, "Ge71": 0.06, "Ge57": 0.04}}, {"eV": 1.01, "spin": "both", "filling": 0.0, "share_on_the_near_atoms": 0.61, "largest_shares": {"Ge77": 0.15, "Ge76": 0.14, "Ge69": 0.08, "Ge67": 0.06}}], "included_correction_for_periodic_images_eV": 0.14, "near_atoms_angstrom": {"Ge63": [1.15, 1.04, -1.15], "Ge77": [1.13, -0.92, 1.31], "Si58": [-1.16, -1.14, -1.22], "Ge76": [-1.11, 1.04, 1.42], "Ge67": [-2.62, 2.64, 0.0], "Ge69": [2.71, -2.61, 0.0], "Ge65": [-2.67, -2.67, -0.07], "Ge82": [0.1, -2.65, 2.74], "Ge52": [0.07, 2.72, -2.7], "Ge50": [-0.08, -2.73, -2.71], "Ge71": [2.73, 2.72, -0.11], "Ge49": [-2.74, -0.08, -2.73], "Ge53": [2.79, 0.01, -2.74], "Ge84": [-0.08, 2.78, 2.84], "Ge85": [2.75, 0.13, 2.9], "Ge81": [-2.75, -0.03, 2.95], "Ge74": [-1.32, -4.15, 1.34]}}, "change of HSE06's formation energy in a cell of twice the area, eV": 0.16, "higher_forms_without_the_electronic_search": {"HSE06": [{"eV_higher": 0.16, "net_spin_moment_mu_B": 2}], "r²SCAN": [{"eV_higher": 0.13, "net_spin_moment_mu_B": 2}, {"eV_higher": 0.32, "net_spin_moment_mu_B": 0, "new_bonds_angstrom": {"Si58–Ge76": 2.7, "Si58–Ge77": 2.7}}, {"eV_higher": 1.07, "net_spin_moment_mu_B": 0, "new_bonds_angstrom": {"Si58–Ge82": 2.58, "Ge69–Ge82": 2.56, "Ge77–Si90": 2.47, "Ge77–Ge93": 2.58}, "broken_bonds_angstrom": {"Ge69–Ge77": 3.82, "Ge82–Si90": 3.99, "Ge82–Ge93": 3.97}}]}}, {"charge": "−3", "formation_energy_eV": {"HSE06": 4.94, "HISS": 6.27, "r²SCAN": 4.19}, "in_HSE06": {"net_spin_moment_mu_B": 1, "atoms": [{"atom": "Si58", "bonds_angstrom": {"Ge49": 2.433, "Ge50": 2.435, "Ge65": 2.444}, "bond_angles_degrees": [98.2, 98.7, 101.2], "iao_charge": -0.1, "iao_charge_in_the_clean_stack": 0.06}, {"atom": "Ge77", "bonds_angstrom": {"Ge82": 2.467, "Ge85": 2.508, "Ge69": 2.561}, "bond_angles_degrees": [96.9, 98.0, 102.3], "iao_charge": -0.05, "iao_charge_in_the_clean_stack": -0.03}, {"atom": "Ge76", "bonds_angstrom": {"Ge84": 2.478, "Ge81": 2.501, "Ge67": 2.552}, "bond_angles_degrees": [97.9, 99.0, 102.7], "iao_charge": -0.07, "iao_charge_in_the_clean_stack": -0.02}, {"atom": "Ge63", "bonds_angstrom": {"Ge53": 2.534, "Ge52": 2.538, "Ge71": 2.556}, "bond_angles_degrees": [92.7, 94.5, 98.4], "iao_charge": -0.11, "iao_charge_in_the_clean_stack": -0.02}], "distances_across_the_defect_angstrom": {"Si58–Ge63": 3.06, "Ge77–Ge63": 3.1, "Ge77–Ge76": 3.2, "Ge76–Ge63": 3.27, "Si58–Ge76": 3.36, "Si58–Ge77": 3.36}, "largest_move_of_a_host_atom_angstrom": {"within 5 Å": 0.57, "beyond": 0.07}, "hirshfeld_spins": {"Ge77": 0.18, "Ge76": 0.17, "Ge69": 0.08, "Ge67": 0.07}, "hyperfine_couplings_MHz": [{"atom": "Ge77", "isotope": "Ge-73", "isotropic": -200.2, "principal_values": [-215.6, -193.5, -191.4]}, {"atom": "Ge76", "isotope": "Ge-73", "isotropic": -164.4, "principal_values": [-179.7, -157.6, -156.0]}, {"atom": "Ge69", "isotope": "Ge-73", "isotropic": -26.9, "principal_values": [-36.8, -22.3, -21.6]}, {"atom": "Ge67", "isotope": "Ge-73", "isotropic": -18.2, "principal_values": [-26.8, -14.2, -13.7]}], "localised_orbitals": [{"eV": 0.51, "spin": "down", "filling": 1.0, "share_on_the_near_atoms": 0.55, "largest_shares": {"Ge63": 0.15, "Si58": 0.1, "Ge71": 0.05, "Ge65": 0.04}}, {"eV": 0.52, "spin": "up", "filling": 1.0, "share_on_the_near_atoms": 0.54, "largest_shares": {"Si58": 0.21, "Ge71": 0.06, "Ge49": 0.04, "Ge77": 0.04}}, {"eV": 0.59, "spin": "down", "filling": 1.0, "share_on_the_near_atoms": 0.55, "largest_shares": {"Si58": 0.13, "Ge76": 0.07, "Ge77": 0.07, "Ge50": 0.03}}, {"eV": 0.77, "spin": "up", "filling": 1.0, "share_on_the_near_atoms": 0.58, "largest_shares": {"Ge77": 0.14, "Ge76": 0.13, "Ge69": 0.07, "Ge67": 0.06}}, {"eV": 1.33, "spin": "down", "filling": 0.0, "share_on_the_near_atoms": 0.61, "largest_shares": {"Ge77": 0.16, "Ge76": 0.15, "Ge69": 0.08, "Ge67": 0.07}}], "included_correction_for_periodic_images_eV": 0.29, "near_atoms_angstrom": {"Ge63": [1.06, 1.02, -1.11], "Si58": [-1.13, -1.12, -1.2], "Ge77": [1.22, -1.03, 1.21], "Ge76": [-1.15, 1.12, 1.3], "Ge65": [-2.65, -2.65, -0.06], "Ge67": [-2.68, 2.71, 0.01], "Ge82": [0.16, -2.66, 2.73], "Ge71": [2.7, 2.7, -0.11], "Ge50": [-0.07, -2.73, -2.7], "Ge49": [-2.72, -0.06, -2.7], "Ge52": [0.07, 2.74, -2.69], "Ge53": [2.76, 0.01, -2.7], "Ge69": [2.78, -2.68, 0.04], "Ge84": [-0.12, 2.78, 2.82], "Ge85": [2.74, 0.07, 2.87], "Ge81": [-2.72, 0.03, 2.91], "Ge74": [-1.3, -4.15, 1.36]}}, "change of HSE06's formation energy in a cell of twice the area, eV": 0.15, "higher_forms_without_the_electronic_search": {"r²SCAN": [{"eV_higher": 1.19, "net_spin_moment_mu_B": 1, "new_bonds_angstrom": {"Si58–Ge82": 2.61, "Ge69–Ge82": 2.55, "Ge77–Si90": 2.47, "Ge77–Ge93": 2.57}, "broken_bonds_angstrom": {"Ge69–Ge77": 3.82, "Ge82–Si90": 4.0, "Ge82–Ge93": 3.96}}]}}, {"charge": "−4", "formation_energy_eV": {"HSE06": 5.86, "HISS": 7.45}, "in_HSE06": {"net_spin_moment_mu_B": 0, "atoms": [{"atom": "Si58", "bonds_angstrom": {"Ge65": 2.408, "Ge49": 2.409, "Ge50": 2.41, "Ge63": 2.488}, "bond_angles_degrees": [105.7, 106.3, 106.7, 107.0, 107.3, 123.0], "iao_charge": 0.04, "iao_charge_in_the_clean_stack": 0.06}, {"atom": "Ge77", "bonds_angstrom": {"Ge82": 2.427, "Ge69": 2.462, "Ge85": 2.474, "Ge63": 2.512}, "bond_angles_degrees": [103.9, 104.7, 108.2, 108.5, 108.5, 122.5], "iao_charge": -0.04, "iao_charge_in_the_clean_stack": -0.03}, {"atom": "Ge76", "bonds_angstrom": {"Ge84": 2.445, "Ge67": 2.467, "Ge81": 2.478, "Ge63": 2.523}, "bond_angles_degrees": [103.9, 104.0, 104.1, 108.3, 109.6, 125.2], "iao_charge": -0.04, "iao_charge_in_the_clean_stack": -0.02}, {"atom": "Ge63", "bonds_angstrom": {"Si58": 2.488, "Ge77": 2.512, "Ge76": 2.523}, "bond_angles_degrees": [96.3, 96.3, 97.6], "iao_charge": -0.12, "iao_charge_in_the_clean_stack": -0.02}, {"atom": "Ge52", "bonds_angstrom": {"Si60": 2.444, "Ge47": 2.507, "Ge44": 2.516}, "bond_angles_degrees": [96.8, 99.8, 100.0], "iao_charge": -0.15, "iao_charge_in_the_clean_stack": -0.02}, {"atom": "Ge53", "bonds_angstrom": {"Si62": 2.446, "Ge48": 2.501, "Ge45": 2.52}, "bond_angles_degrees": [98.4, 99.5, 102.3], "iao_charge": -0.15, "iao_charge_in_the_clean_stack": -0.02}, {"atom": "Ge71", "bonds_angstrom": {"Si64": 2.512, "Ge80": 2.532, "Ge79": 2.552}, "bond_angles_degrees": [95.0, 96.0, 97.8], "iao_charge": -0.11, "iao_charge_in_the_clean_stack": -0.02}], "distances_across_the_defect_angstrom": {"Si58–Ge63": 2.49, "Ge77–Ge63": 2.51, "Ge76–Ge63": 2.52, "Si58–Ge76": 3.73, "Ge77–Ge76": 3.75, "Si58–Ge77": 3.76}, "new_bonds_angstrom": {"Si58–Ge63": 2.49, "Ge63–Ge76": 2.52, "Ge63–Ge77": 2.51}, "broken_bonds_angstrom": {"Ge52–Ge63": 3.15, "Ge53–Ge63": 3.2, "Ge63–Ge71": 3.07}, "largest_move_of_a_host_atom_angstrom": {"within 5 Å": 1.87, "beyond": 0.15}, "localised_orbitals": [{"eV": 0.63, "spin": "both", "filling": 1.0, "share_on_the_near_atoms": 0.49, "largest_shares": {"Ge63": 0.15, "Ge71": 0.1, "Si64": 0.07, "Si58": 0.07}}, {"eV": 0.92, "spin": "both", "filling": 1.0, "share_on_the_near_atoms": 0.43, "largest_shares": {"Ge53": 0.1, "Ge71": 0.08, "Ge63": 0.05, "Ge79": 0.05}}, {"eV": 1.07, "spin": "both", "filling": 1.0, "share_on_the_near_atoms": 0.39, "largest_shares": {"Ge52": 0.17, "Ge53": 0.1, "Si60": 0.06, "Si62": 0.05}}], "included_correction_for_periodic_images_eV": 0.49, "near_atoms_angstrom": {"Ge63": [0.3, 0.34, -0.33], "Si58": [-1.29, -1.28, -1.33], "Ge77": [1.41, -1.24, 1.28], "Ge76": [-1.32, 1.33, 1.34], "Ge71": [2.48, 2.5, -0.36], "Ge52": [0.25, 2.64, -2.48], "Ge53": [2.65, 0.19, -2.49], "Ge65": [-2.71, -2.71, -0.01], "Ge82": [0.16, -2.71, 2.74], "Ge50": [0.0, -2.74, -2.75], "Ge49": [-2.73, 0.02, -2.76], "Ge67": [-2.74, 2.82, -0.02], "Ge69": [2.89, -2.74, 0.0], "Ge81": [-2.74, 0.02, 2.89], "Ge85": [2.81, 0.1, 2.83], "Ge84": [-0.09, 2.85, 2.8], "Ge79": [1.41, 4.12, 1.28], "Ge80": [4.13, 1.43, 1.24], "Ge44": [-1.3, 1.5, -4.1], "Ge45": [1.46, -1.31, -4.12], "Ge74": [-1.29, -4.18, 1.35], "Si60": [-1.31, 4.2, -1.43], "Si62": [4.24, -1.35, -1.44], "Si64": [4.13, 4.14, -1.32], "Ge48": [4.19, 1.33, -4.1], "Ge47": [1.34, 4.18, -4.14]}}, "change of HSE06's formation energy in a cell of twice the area, eV": 0.07}], "HSE06's levels beyond that range, without the electronic search, eV": {"+2/+1": -0.5}, "agreement_of_the_functionals": {"formation_energies_of_one_sign": "6 of 6"}, "levels_in_a_second_code_eV": {"about": "Single points in VASP 6.6.1, at 600 eV in r²SCAN and 450 eV in HSE06, on the same structures, in the lowest of the spins tried and with no test of where the charge lies, with the same correction, and lined up with our DFT code's band edges by the middle of the clean cell's gap.", "r²SCAN": {"+2/+1": -0.62, "+1/0": -0.32, "0/−1": -0.03, "−1/−2": 0.25, "−2/−3": 0.64}}, "run_times": ["r²SCAN relaxation in our DFT code (212 atoms): 55 s on 16 vCPUs (AMD EPYC).", "search of the defect's forms with the learned potential PET-MAD, 2 runs (211 atoms): 168 to 204 s each on 16 vCPUs (AMD EPYC).", "r²SCAN single point with a search for lower states in our DFT code (212 atoms): 140 s on 16 vCPUs (AMD EPYC).", "r²SCAN rough single points on the proposed forms in our DFT code, 4 runs (211 atoms): 29 to 131 s each on 16 vCPUs (AMD EPYC, Intel Xeon, Intel Xeon 6975P-C).", "r²SCAN relaxation in our DFT code, 47 runs (211 atoms): 11 to 51 s each on one H100.", "relaxations with a learned potential, and not DFT, 13 runs (211 atoms): 4 to 12 s each on one shared H100.", "r²SCAN single point with a search for lower states in our DFT code, 7 runs (211 atoms): 14 to 31 s each on one H100.", "HSE06 relaxation in our DFT code (212 atoms): 328 s on 16 vCPUs (AMD EPYC).", "HSE06 single point with a search for lower states in our DFT code (212 atoms): 38 s on one H200.", "HSE06 relaxation in our DFT code, 16 runs (211 to 423 atoms): 18 to 201 s each on one H100.", "HSE06 single point with a search for lower states in our DFT code, 15 runs (211 atoms): 36 to 72 s each on one H100.", "HISS single point with a search for lower states in our DFT code, 7 runs (211 to 212 atoms): 63 to 86 s each on one H100.", "TASK single point with a search for lower states in our DFT code, 6 runs (211 atoms): 14 to 17 s each on one H100.", "TASK single point with a search for lower states in our DFT code (212 atoms): 139 s on 16 vCPUs (AMD EPYC).", "HSE06 relaxation in our DFT code (424 atoms): 44 s on one H200."]}